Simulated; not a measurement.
{"formula": "CsPbScF6", "space_group": "P312", "property": "relaxed structure and formation energy", "method": {"name": "r²SCAN", "program": "dft", "known_error": "On oxides and halides in our tests, it missed measured formation enthalpies by 0.07 eV per atom and volumes by 1% on average. Its competing phases and elements may have used any of our builds. Put on one zero, their energies agreed within 0.13 meV per atom in nine of ten, but about one magnetic run in fifty ended in another state."}, "notes": ["A learned potential took the relaxation's first steps, and DFT finished it. No distortion of lower symmetry was looked for, except any that an order of spins or orbitals brings, so the crystal may be unstable against one.", "The values with spin–orbit coupling rest on a further run, with no atom moved. All the others leave it out. In our tests on four compounds of Pb, formation energies lay 0.12 eV per atom below measured enthalpies on average without the coupling, and 0.03 below with it.", "The hull is built from a list of measured and predicted phases of these elements, in the same method. Most of those were relaxed by a learned potential and then loosely by DFT, which in a few left the potential's cell as it was.", "In our tests the cohesive energies of 22 transition metals missed by 0.4 eV per atom on average, and a compound carries its elements' errors in proportion.", "Without spin–orbit coupling, which lowers free atoms of Tl, Pb, Bi and Po, the cohesive energy is too high.", "The formation energy is relative to bcc Cs, fcc Pb, hcp Sc (ferromagnetic in r²SCAN, unlike the real metal; the moments lower that metal by about 40 meV per Sc atom) and F₂ molecules.", "Our list of phases has no other structure of this formula, so none was compared.", "The gap of a halide in r²SCAN is typically 25 to 35% too narrow, by our tests.", "With spin–orbit coupling a gap in r²SCAN is usually too narrow, so it needn't be nearer the real one than the gap without."], "structure": {"cell": {"a": 6.177, "c": 6.043}, "sites": [["Cs", "1a", 0, 0, 0], ["Pb", "1d", "1/3", "2/3", 0.5], ["Sc", "1f", "2/3", "1/3", 0.5], ["F", "6l", 0.4079, 0.0499, 0.3119]], "relaxed_in": "r²SCAN", "before_relaxation": {"source": "a calculated one from the Alexandria database", "space_group": "P312", "cell": {"a": 6.245, "c": 6.051}, "sites": [["Cs", "1a", 0, 0, 0], ["Pb", "1d", "1/3", "2/3", 0.5], ["Sc", "1f", "2/3", "1/3", 0.5], ["F", "6l", 0.408, 0.0495, 0.3103]]}}, "values": {"formation_energy_eV_per_atom": -3.39, "energy_above_hull_meV_per_atom": 63, "cohesive_energy_eV_per_atom": 4.81, "band_gap_eV": 5.26, "gap_is_direct": false, "least_direct_gap_eV": 5.52, "density_g_per_cm3": 4.15, "volume_Å3_per_atom": 22.19, "magnetic_order": "none", "formation_energy_with_spin_orbit_eV_per_atom": -3.348, "band_gap_with_spin_orbit_eV": 4.88, "least_direct_gap_with_spin_orbit_eV": 4.96, "dimensions_of_bonding": 3, "is_polar": false, "nearest_neighbours_Å": {"Sc–F": 2.03, "Pb–F": 2.45, "Cs–F": 3.04}, "neighbours": {"Cs": "6 F at 3.04 Å [CsF₆ octahedron, angles 86 to 102°]", "Pb": "6 F at 2.45 Å", "Sc": "6 F at 2.03 Å [ScF₆ octahedron, angles 83 to 94°]", "F": "1 Sc at 2.03 Å, 1 Pb at 2.45 Å (Sc–F–Pb 105°) and 1 Cs at 3.04 Å"}, "shortest_distances_of_other_pairs_Å": {"Pb–Sc": 3.57}, "lowest_mixture_of_other_formulas": [{"formula": "CsScF4", "space_group": "Pmmn", "share_of_atoms": 0.667, "formation_energy_eV_per_atom": -3.9, "structure_is_by_analogy": true}, {"formula": "PbF2", "space_group": "Fm-3m", "share_of_atoms": 0.333, "formation_energy_eV_per_atom": -2.557, "structure_is_from": "the Materials Project"}], "energy_above_that_mixture_meV_per_atom": 63}, "notes_on_the_results": {"notes": ["Through its 6 F, Pb shares edges with 3 Sc. Through its 6 F, Sc shares edges with 3 Pb. That count leaves out Cs.", "No moments survive from a start with parallel spins.", "The band gap is indirect, from a point near k = (0.33, 0.33, 0.45) to A. The least direct gap lies at a point near k = (0.31, 0, 0.5). Here k is in the reciprocal axes of the conventional cell."]}, "run_times": {"relaxation_and_ground_state": ["The learned potential PET-MAD, first guess at the structure, which DFT may not use (9 atoms): 9 s on 4 vCPUs (AMD EPYC).", "r²SCAN single point, 3 runs (9 atoms): from 8 s (4×4×4 k-mesh) to 13 s (4×4×4 k-mesh, spin-polarised) on 4 vCPUs (Intel Xeon), summing to 33 s.", "r²SCAN relaxation (9 atoms, 4×4×4 k-mesh, 4 steps): 16 s on 4 vCPUs (Intel Xeon).", "r²SCAN single point with band energies, 3 runs (9 atoms, 4×4×4 k-mesh): from 17 s (bands at 63 k-points) to 18 s (bands at 30 k-points) on 4 vCPUs (Intel Xeon), summing to 52 s.", "r²SCAN+SOC single point with band energies, 2 runs (9 atoms, 4×4×4 k-mesh): 16 s (bands at 13 k-points) and 21 s (with a search for the band edges over many further k-points) on 16 vCPUs (Intel Xeon).", "Together these used 17 vCPU-minutes."]}}